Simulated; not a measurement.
{"formula": "Bi2Ti4O11", "space_group": "C2/c", "property": "point defect", "of": {"defect": "N on O's site", "site": ["O", "8f", 0.1839, 0.259, 0.7228]}, "method": {"name": "HSE06 supercell at one k-point, with the atoms held where r²SCAN left them after a search in PBEsol, and corrected for its size", "program": "VASP 6.6.1, with our DFT code for the band gap and the permittivities, and pydefect 0.10.1 for the correction"}, "notes": ["In such a compound of Bi and Ti, HSE06's gap may be too wide as well as too narrow, and the levels' depths err with it."], "caution": "Some of these results are doubtful; see the notes after them.", "values": {"host_band_gap_eV": 3.6, "stable_charges": null, "transition_levels": [{"charges": "+3/+2", "above_valence_band_eV": 1.41, "below_conduction_band_eV": 2.18}, {"charges": "+2/-1", "above_valence_band_eV": null, "below_conduction_band_eV": null}]}, "structure": {"cell": {"a": 14.673, "b": 3.805, "c": 15, "beta": 93.01}, "sites": [["Bi", "8f", 0.1788, 0.1717, 0.3197], ["Ti", "8f", 0.0522, 0.2508, 0.6403], ["Ti", "8f", 0.1464, 0.26, 0.0171], ["O", "4e", 0, 0.7718, 0.25], ["O", "8f", 0.054, 0.2496, 0.9254], ["O", "8f", 0.0786, 0.2519, 0.1285], ["O", "8f", 0.1376, 0.2469, 0.5345], ["O", "8f", 0.1839, 0.259, 0.7228], ["O", "8f", 0.2308, 0.2335, 0.9171]], "relaxed_in": "r²SCAN", "starting_structure": "a measured one from the Crystallography Open Database"}, "ground_state": {"method": "r²SCAN", "program": "our DFT code", "energy_above_hull_meV_per_atom": 0, "magnetic_order": "none"}, "notes_on_the_results": {"notes": ["Charges from +3 to −1 were calculated, in a supercell of 102 atoms whose images lie 9.3 Å apart. There, at one mean-value k-point, away from Γ, VASP relaxed 20 defect structures with PBEsol, and then, with r²SCAN, the best at each charge that the defect held. A relaxation stops, often at its first step in the second functional, once it is predicted to gain under 4 meV more in the first or 8 meV in the second, and that gain is counted. One that runs out of steps may have up to 50 meV left. The size correction (after Kumagai and Oba) uses a static permittivity of 28 to 72 by axis. Of three sites it is on the one that is lowest at a charge of −1, by 0.14 and 0.39 eV in PBEsol. Its other charges were started only there, and on another site its levels may differ. Of the six sites that O has, only three were calculated.", "VASP then ran HSE06 on five of the defect's structures and on the perfect cell, with the atoms held. Those are the states that were stable in r²SCAN or might become so, and the hybrid hasn't tested any other charge. The valence-band top is the perfect cell's highest level, moved by r²SCAN's step from its k-point to the true top, and the gap of 3.6 eV is HSE06's by our DFT code. These values leave out spin–orbit coupling, which hardly changes the ground state's gap.", "The study in r²SCAN has these doubts. The closed shell at a charge of +1 came out unstable beside a stable open one, from whose structure it wasn't started. So a lower form or spin of it may have been missed, and its energy and levels aren't settled. That charge may be the lowest in mid-gap, so the energy there isn't settled. The hybrid ran only on its structures, so a level beside a charge of +1 isn't settled here either.", "As the Fermi level rises through the gap, the defect's charge seems to go from +3 to +2, then −1. (+3/+2) lies 1.41 eV above the valence-band top and 2.18 eV below the conduction-band bottom. (+2/−1) isn't settled, and came out 1.60 eV above the valence-band top and 2.00 eV below the conduction-band bottom. It takes more than one electron at once (negative U), and there the charge +1 lies 0.31 eV higher and 0 lies 0.44 eV higher.", "Counting from the valence-band top, the study from r²SCAN's energies, in the same gap, has (+3/+2) at 1.37 eV; (+2/−1) at 1.47 eV. Not all of that study's levels are settled.", "At a charge of −1, it has 1 Ti at 2.14 Å and 3 Bi at 2.19 to 2.28 Å, where O had 3 Bi at 2.16 to 2.61 Å and 1 Ti at 2.24 Å. At a charge of +2, with one unpaired electron and 56% of the atoms' spin on one N, it has 1 O at 1.36 Å, 1 Ti at 2.02 Å and 1 Bi at 2.78 Å, where O had 3 Bi at 2.16 to 2.61 Å and 1 Ti at 2.24 Å (of which 2 Bi are now 2.42 to 4.03 Å away), and lies 1.2 Å off the site. At a charge of +3, with two unpaired electrons and 82% of the atoms' spin on one N and one O, it has 1 O at 1.28 Å, 1 Ti at 2.21 Å and 1 Bi at 2.75 Å, where O had 3 Bi at 2.16 to 2.61 Å and 1 Ti at 2.24 Å (of which 2 Bi are now 2.60 to 4.14 Å away), and lies 1.3 Å off the site, and one Bi atom has moved 0.7 Å away from the defect's site.", "At a charge of +3, HSE06 leaves a force of 1.1 eV/Å, net of any in the perfect cell, on an atom, so that state might gain up to some tenths of an eV by relaxing.", "No charge more positive than +3 was calculated, though it may reach one, so a level may be missing. Each charge's spin was chosen at a k-point that splits degenerate levels, and in PBEsol unless another came close there, so a higher one may be the true one. Only the nearest neighbours are listed, so longer bonds may be left out.", "The remaining notes are on the crystal's structure and ground state.", "Without spin–orbit coupling, a wide gap in r²SCAN of an oxide of Bi is typically within about 10% of the measured edge of absorption."], "on_the_method": {"known_error": "Only two deep acceptors' levels were checked, which were 0.06 and 0.13 eV deeper than measured."}}, "run_times": {"this_property": ["Our DFT code, r²SCAN single point (34 atoms, 24 k-points): 19 s on 4 vCPUs (AMD EPYC).", "Our DFT code, HSE06 single point with band energies (34 atoms, 24 k-points, bands at 3 k-points): 5.1 min on 16 vCPUs (AMD EPYC).", "Our DFT code, r²SCAN single point with band energies (34 atoms, 54 k-points, bands at 4 k-points): 12 s on 16 vCPUs (AMD EPYC).", "Our DFT code, r²SCAN DFPT Γ-point phonons, permittivity and Born charges with their ground state (34 atoms, 48 k-points, further k-points of its own for the field's response): 2.9 min on 16 vCPUs (AMD EPYC).", "Our DFT code, r²SCAN DFPT Γ-point phonons with their ground state (34 atoms, 150 k-points): 6.1 min on 16 vCPUs (AMD EPYC).", "pydefect, finite-size charge corrections, 26 runs: 2 to 3 s each on 4 vCPUs (AMD EPYC), summing to 68 s.", "Its runs, timed or not, include those on the perfect crystal, and the semilocal search for the defect's structures."]}}